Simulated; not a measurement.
{"formula": "NaCuSe2", "space_group": "Pnnm", "property": "relaxed structure and formation energy", "method": {"name": "r²SCAN", "program": "dft", "known_error": "On compounds other than oxides and halides in our tests, it missed measured formation enthalpies by 0.06 eV per atom and volumes by 1.6% on average. Its competing phases and elements may have used any of our builds. Put on one zero, their energies agreed within 0.13 meV per atom in nine of ten, but about one magnetic run in fifty ended in another state."}, "notes": ["A learned potential took the relaxation's first steps, and DFT finished it. No distortion of lower symmetry was looked for, except any that an order of spins or orbitals brings, so the crystal may be unstable against one.", "The hull is built from a list of measured and predicted phases of these elements, in the same method. Most of those were relaxed by a learned potential and then loosely by DFT, which in a few left the potential's cell as it was.", "In our tests the cohesive energies of 22 transition metals missed by 0.4 eV per atom on average, and a compound carries its elements' errors in proportion.", "The formation energy is relative to bcc Na, fcc Cu and trigonal Se.", "r²SCAN puts Cu's and Ag's filled d levels too high, so such a compound's gap is typically 0.6 to 1.1 eV too narrow, and can close."], "values": {"formation_energy_eV_per_atom": -0.599, "energy_above_hull_meV_per_atom": 11, "cohesive_energy_eV_per_atom": 3.11, "band_gap_eV": 0.7, "gap_is_direct": false, "least_direct_gap_eV": 1.11, "density_g_per_cm3": 4.49, "volume_Å3_per_atom": 22.6, "magnetic_order": "none", "dimensions_of_bonding": 3, "is_polar": false, "nearest_neighbours_Å": {"Cu–Se": 2.34, "Na–Se": 2.97}, "neighbours": {"Na": "6 Se (2 at 2.97 and 4 at 3.04 Å) [NaSe₆ octahedron, angles 71 to 109°]", "Cu": "4 Se at 2.34 Å [CuSe₄ square, angles 82 to 98°]", "Se": "2 Cu at 2.34 Å (98° apart) and 3 Na (1 at 2.97 and 2 at 3.04 Å)"}, "shortest_distances_of_other_pairs_Å": {"Na–Cu": 3.38, "Na–Na": 3.54, "Cu–Cu": 3.54}, "lowest_mixture_of_other_formulas": [{"formula": "NaCu2Se2", "space_group": "P-3m1", "share_of_atoms": 0.625, "formation_energy_eV_per_atom": -0.565, "structure_is_from": "Alexandria"}, {"formula": "NaSe2", "space_group": "I-42d", "share_of_atoms": 0.375, "formation_energy_eV_per_atom": -0.685, "structure_is_from": "the Materials Project"}], "energy_above_that_mixture_meV_per_atom": 11}, "structure": {"cell": {"a": 6.753, "b": 7.559, "c": 3.543}, "sites": [["Na", "2a", 0, 0, 0], ["Cu", "2d", 0, 0.5, 0.5], ["Se", "4g", 0.168, 0.3634, 0]], "relaxed_in": "r²SCAN", "before_relaxation": {"source": "a calculated one, made by putting other elements into a structure from the Materials Project or the Crystallography Open Database and relaxing it with the learned potential PET-OMat", "space_group": "Pnnm", "cell": {"a": 6.721, "b": 7.65, "c": 3.593}, "sites": [["Na", "2a", 0, 0, 0], ["Cu", "2d", 0, 0.5, 0.5], ["Se", "4g", 0.1653, 0.362, 0]]}}, "notes_on_the_results": {"notes": ["Through its 6 Se, Na shares edges with 2 Na and 2 Cu, and corners with 8 Na (Na–Se–Na 127°) and 8 Cu. Through its 4 Se, Cu shares edges with 2 Na and 2 Cu, and corners with 8 Na.", "Another structure of this formula, one built by analogy with a form of NaAuSe₂, in space group P2_1/c, lies 9 meV per atom above the crystal.", "No moments survive from a start with parallel spins.", "The band gap is indirect, from Γ to a point near k = (0.33, 0.06, 0.21). The least direct gap lies at a point near k = (0.25, 0.06, 0.19). Here k is in the reciprocal axes of the conventional cell."]}, "run_times": {"relaxation_and_ground_state": ["r²SCAN single point, 3 runs (8 atoms): from 6 s (60 k-points, spin-polarised) to 23 s (216 k-points) on 4 vCPUs, summing to 39 s.", "r²SCAN relaxation (8 atoms, 108 k-points, 5 steps): 19 s on 4 vCPUs (Intel Xeon 6975P-C).", "r²SCAN single point with band energies, 2 runs (8 atoms, 126 k-points): 12 s (bands at 147 k-points) and 15 s (bands at 44 k-points) on 4 vCPUs.", "r²SCAN single point with band energies (8 atoms, 126 k-points, bands at 61 k-points): 12 s on 16 vCPUs (Intel Xeon).", "Together these used 8.9 vCPU-minutes."]}}